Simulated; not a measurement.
{"formula": "Pu2Ru2CP2", "space_group": "C2/m", "property": "electric field gradients and quadrupole couplings", "method": {"name": "r²SCAN", "program": "dft", "known_error": "In our tests on 74 crystals, none a known magnet or with a U, 83 quadrupole couplings lay typically 10% from the measured ones, but small ones can be far off, and in four salts with nearly degenerate d orbitals Fe's Mössbauer splittings were mostly 1.6 to 3 times too large."}, "notes": ["The gradients are for atoms at rest. Vzz is the tensor's principal value of largest size. A coupling is the size of eQVzz/h, for the isotope's tabulated quadrupole moment Q (Stone, IAEA, INDC(NDS)-0833, 2021).", "Spin–orbit coupling is left out, which can move the gradients at and beside Pu. In our tests it moved some heavy elements' by next to nothing, and Bi's in Bi₂Se₃ by over half.", "The gradients are those of the magnetic state, whose order, uneven filling of the orbitals or slight distortion can give a site a gradient or an asymmetry that the structure's symmetry forbids. Where it makes a site's atoms differ, the largest is given. An NQR line leaves out the hyperfine field of that order, which would split it.", "The remaining notes are on the crystal's structure and ground state.", "A partly filled 5f shell has several states in r²SCAN, and a calculation can end in one that is up to 0.1 eV per atom above the lowest, with another gap and another ranking of the magnetic orders. In our tests, r²SCAN's volumes for metals with moments on plutonium ran from 6% too small to 10% too large.", "The ground state's moments on plutonium are the spins alone, without the orbital moments that spin–orbit coupling brings. The real moments on plutonium, and their order, may be quite different, and in many such metals they vanish.", "DFT can miss strong correlation in the 5f bands of plutonium, so the real states at the Fermi level may be quite different.", "r²SCAN can give a metal moments that are too large, or that the real one lacks, and can choose the wrong order."], "caution": "Some of these results are doubtful; see the notes after them.", "structure": {"cell": {"a": 10.943, "b": 3.939, "c": 6.612, "beta": 123.96}, "sites": [["Pu", "4i", 0.4414, 0, 0.6835], ["Ru", "4i", 0.1954, 0, 0.0831], ["C", "2a", 0, 0, 0], ["P", "4i", 0.1871, 0, 0.7172]], "relaxed_in": "r²SCAN", "starting_structure": "a calculated one from the Alexandria database"}, "values": {"sites": {"Pu": {"Vzz_1e21_V_per_m2": null}, "Ru": {"Vzz_1e21_V_per_m2": -1.31, "asymmetry": 0.38, "Vzz_axis": "along b", "isotope": "101Ru", "quadrupole_coupling_size_MHz": 14.6, "highest_NQR_line_MHz": 4.25}, "C": {"Vzz_1e21_V_per_m2": -2.57, "asymmetry": 0.05}, "P": {"Vzz_1e21_V_per_m2": 3.18, "asymmetry": 0.37}}}, "ground_state": {"method": "r²SCAN", "program": "dft", "energy_above_hull_meV_per_atom": 0, "magnetic_order": "antiferromagnetic"}, "notes_on_the_results": {"notes": ["In 10²¹ V/m², Vzz comes out as +8.77 (asymmetry 0.23) at Pu. That isn't given as a value, since the f shell may be partly filled, and this calculation can't be relied on for which of its orbitals are filled.", "By Löwdin's projections, Ru's d orbitals hold 7.25 electrons, and dxy + dx²−y² − (dxz + dyz)/2 − dz² is −0.09, with z along the axis of Vzz. These counts move charge from anions to cations, so they compare only between sites with like neighbours, and to about 0.03 electron. A positive imbalance makes Vzz more positive, but uneven p orbitals, which aren't counted, often outweigh it.", "At C and P, a coarser mesh of k-points may change the gradient by up to a quarter, or by 0.04 × 10²¹ V/m² where it is small."]}, "run_times": {"this_property": ["r²SCAN single point with electric field gradients, 2 runs (14 atoms, spin-polarised): 44 s (432 k-points) and 79 s (864 k-points) on 16 vCPUs (AMD EPYC).", "r²SCAN single point (14 atoms, 432 k-points, spin-polarised): 50 s on 16 vCPUs (AMD EPYC).", "Together these used 46 vCPU-minutes."]}}